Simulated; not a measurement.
{"formula": "YScO3", "space_group": "Ibca", "property": "point defect", "of": {"defect": "interstitial Sc"}, "method": {"name": "HSE06 supercell at one k-point, with the atoms relaxed from where r²SCAN left them after a search in PBEsol, and corrected for its size, with r²SCAN's changes of energy in a larger supercell of 160 atoms", "program": "VASP 6.6.1, with our DFT code for the band gap and the permittivities, and pydefect 0.10.1 for the correction", "known_error": "This sort of defect wasn't checked systematically, but donors' levels deeper than 0.1 eV were 0.3 eV from measured ones on average, and anion vacancies' 0.5 eV; those tests had no larger supercell and no relaxation in the hybrid."}, "notes": ["Charges from +3 to −3 were calculated, in a supercell of 80 atoms whose images lie 10.2 Å apart. There, at one mean-value k-point, away from Γ, VASP relaxed 34 defect structures with PBEsol, and then, with r²SCAN, the best at each charge that the defect held. A relaxation stops, often at its first step in the second functional, once it is predicted to gain under 4 meV more in the first or 8 meV in the second, and that gain is counted. One that runs out of steps may have up to 50 meV left. The size correction (after Kumagai and Oba) uses a static permittivity of 14.6 to 17.7 by axis.", "Each charge's spin was chosen at a k-point that splits degenerate levels, and in PBEsol unless another came close there, so a higher one may be the true one. Only its likeliest places were calculated, so a lower one may have been missed. Only the nearest neighbours are listed, so longer bonds may be left out.", "The remaining notes are on the crystal's structure and ground state.", "The gap in r²SCAN is typically 20 to 30% too narrow, by our tests."], "caution": "Some of these results are doubtful; see the notes after them.", "structure": {"cell": {"a": 10.187, "b": 10.213, "c": 10.293}, "sites": [["Y", "8d", 0.25, 0.0322, 0], ["Y", "8e", 0, 0.25, 0.0361], ["Sc", "8b", 0.25, 0.25, 0.25], ["Sc", "8c", 0.4626, 0, 0.25], ["O", "16f", 0.1098, 0.1505, 0.8744], ["O", "16f", 0.1163, 0.1082, 0.1616], ["O", "16f", 0.1577, 0.1224, 0.6182]], "relaxed_in": "r²SCAN", "starting_structure": "an ordered model of a disordered alloy, made by putting other elements into a structure from the Materials Project or the Crystallography Open Database and relaxing it with the learned potential PET-OMat"}, "values": {"host_band_gap_eV": 5.64, "stable_charges": [3, 2, 1, 0, -1, -2, -3], "transition_levels": [{"charges": "+3/+2", "above_valence_band_eV": 4.17, "below_conduction_band_eV": 1.46}, {"charges": "+2/+1", "above_valence_band_eV": 4.62, "below_conduction_band_eV": 1.01}, {"charges": "+1/0", "above_valence_band_eV": 4.84, "below_conduction_band_eV": 0.79}, {"charges": "0/-1", "above_valence_band_eV": 4.99, "below_conduction_band_eV": 0.65}, {"charges": "-1/-2", "above_valence_band_eV": 5.17, "below_conduction_band_eV": 0.47}, {"charges": "-2/-3", "above_valence_band_eV": 5.38, "below_conduction_band_eV": 0.25}], "capture_of_a_carrier": {"charge_before": 2, "captures": "hole", "zero_phonon_line_eV": 4.17, "relaxation_energy_eV": 0.84, "mean_phonon_energy_meV": 65, "huang_rhys_factor": 12.8, "classical_barrier_to_nonradiative_capture_eV": 3.31, "emission_peak_if_radiative_eV": 3.33, "emission_width_at_300_K_eV": 0.6}}, "ground_state": {"method": "r²SCAN", "program": "our DFT code", "energy_above_hull_meV_per_atom": 38, "magnetic_order": "none"}, "notes_on_the_results": {"notes": ["VASP then relaxed the perfect cell and seven of the defect's structures in HSE06, on the same lattice. The perfect cell's atoms moved by up to 0.01 Å, which gained 0.01 eV, and the defect's structures were given the same moves beforehand. The valence-band top is the perfect cell's highest level, moved by r²SCAN's step from its k-point to the true top. The gap of 5.64 eV is HSE06's by our DFT code on r²SCAN's structure, plus the 0.02 eV by which relaxing widened it at the cell's k-point.", "With r²SCAN, VASP also relaxed the states that are stable or nearly so in a larger supercell, of 160 atoms whose images lie 14.4 Å apart, and corrected them likewise. That changed their energies by −0.01 eV at +3, −0.04 eV at +2, 0.00 eV at +1, +0.06 eV at 0, +0.10 eV at −1, +0.15 eV at −2 and +0.19 eV at −3. HSE06 wasn't run in that cell, and its energies at those charges are given the same changes.", "As the Fermi level rises through the gap, the defect's charge goes from +3 to +2, then +1, then 0, then −1, then −2, then −3. (+3/+2) lies 4.17 eV above the valence-band top and 1.46 eV below the conduction-band bottom. (+2/+1) lies 4.62 eV above the valence-band top and 1.01 eV below the conduction-band bottom. (+1/0) lies 4.84 eV above the valence-band top and 0.79 eV below the conduction-band bottom. (0/−1) lies 4.99 eV above the valence-band top and 0.65 eV below the conduction-band bottom. (−1/−2) lies 5.17 eV above the valence-band top and 0.47 eV below the conduction-band bottom. (−2/−3) lies 5.38 eV above the valence-band top and 0.25 eV below the conduction-band bottom.", "Counting from the valence-band top, the study from r²SCAN's energies, in HSE06's gap of 5.62 eV on r²SCAN's structure, has (+3/+2) at 4.01 eV; (+2/+1) at 4.51 eV; (+1/0) at 4.58 eV; (0/−1) at 4.88 eV; (−1/−2) at 5.07 eV; (−2/−3) at 5.33 eV.", "At a charge of +3, it has 6 O at 1.94 to 2.34 Å. At a charge of +2, with one unpaired electron and 47% of the atoms' spin on one Sc, it has 6 O at 1.98 to 2.36 Å. At a charge of +1, it has 6 O at 1.96 to 2.37 Å. At a charge of 0, with one unpaired electron and 40% of the atoms' spin on one Sc, it has 5 O at 1.95 to 2.26 Å, and one Sc atom has moved 0.7 Å away from it. At a charge of −1, with two unpaired electrons and 50% of the atoms' spin on three Sc and one Y, it has 5 O at 1.98 to 2.20 Å.", "The defect's own relaxation in HSE06 gained 0.03 eV at +3, 0.03 eV at +2, 0.11 eV at +1, 0.03 eV at 0, 0.02 eV at −1, 0.04 eV at −2 and 0.07 eV at −3.", "At a charge of +2 the defect can capture a hole from the valence-band top, which frees 4.17 eV. The atoms then move, by 2.1 amu^½ Å in mass-weighted distance, and give 0.84 eV to phonons, so the emission peaks at 3.33 eV. Of that relaxation, 0.33 eV is the correction for the cell's size, mostly for the ions' polarisation beyond it. The motion and its forces are only those within the cell. By the forces that set off that motion, the phonons' mean energy is 65 meV, and so the Huang–Rhys factor is 13. That makes the band 0.55 eV wide at half its height in the cold, and 0.60 eV at 300 K. The two states' parabolas cross 3.3 eV up, which is the classical barrier to capture without light. Any error in HSE06's gap passes into these energies. Stiff modes rule the phonons' mean energy, so the Huang–Rhys factor is a lower bound. In our one test, HSE06 put the emission of C in GaN 0.6 eV too low.", "Where Sc has a partly filled d or f shell, its levels are less sure, since its starting structures and spins come from semilocal functionals, and a hybrid too can misplace such a shell. That near the conduction-band bottom, and at so high a charge, (−2/−3) may not lie in the gap at all, given the error of the correction for the cell's size.", "In r²SCAN another spin lay about as low at a charge of +1 and −2. The hybrid may not have been run with that spin, so such a charge may be more stable than it seems here.", "The charges +1, 0, −1 and −2 are stable by 0.11 eV at most, which is within this method's error, so they may not all be stable. In the study in r²SCAN, the last electron at a charge of −2 and −3 is bound hardly more deeply, if at all, than one that traps itself in the perfect crystal, which gains 0.47 eV with its self-interaction avoided. So it may belong or pass to the host, and those charges may not be stable. HSE06 often makes so wide a gap too narrow, by a few tenths of an eV or, in the widest, by over 2 eV, so levels may lie further from one edge or both than is given, and one just inside the true gap may be missed.", "The remaining notes are on the crystal's structure and ground state.", "Another structure of this formula, one from the Materials Project in space group Pnma, lies 23 meV per atom below the crystal."]}, "run_times": {"this_property": ["Our DFT code, r²SCAN single point (40 atoms, 3×3×3 k-mesh): 17 s on 4 vCPUs (AMD EPYC).", "Our DFT code, HSE06 single point with band energies (40 atoms, 16 k-points, bands at 5 k-points): 5.4 min on 16 vCPUs (Intel Xeon).", "Our DFT code, r²SCAN single point with band energies (40 atoms, 32 k-points, bands at 4 k-points): 28 s on 4 vCPUs (Intel Xeon 6975P-C).", "Our DFT code, r²SCAN DFPT Γ-point phonons, permittivity and Born charges with their ground state (40 atoms, 3×3×3 k-mesh, further k-points of its own for the field's response): 7 s on one H100 GPU.", "pydefect, finite-size charge corrections, 54 runs: 3 to 5 s each on 4 vCPUs (AMD EPYC), summing to 3.3 min.", "Its runs, timed or not, include those on the perfect crystal, and the semilocal search for the defect's structures."]}}